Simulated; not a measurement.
{"formula": "K4GeSe4", "space_group": "P-43n", "property": "point defect", "of": {"defect": "Cr on Ge's site", "site": ["Ge", "2a", 0, 0, 0]}, "method": {"name": "r²SCAN+rVV10 supercell at one k-point, searched from several starting structures in PBEsol, corrected for its size, and set against HSE06's band edges", "program": "VASP 6.6.1, with our DFT code for the band edges and the permittivity, our DFT code for the search for higher spins, and pydefect 0.10.1 for the correction", "known_error": "Twenty-nine levels of Ti to Cu, nearly all in tetrahedral semiconductors, were 0.2 eV from measured ones on average, but both in gaps of over 3.5 eV were 0.8 too high; formation energies were 0.5 eV off for Schottky and Frenkel pairs, nearly all in halides, and a like calculation of neutral oxygen vacancies was 0.8 eV off."}, "notes": ["Where Cr has a partly filled d or f shell, its levels are less sure, since r²SCAN misplaces such a shell.", "The remaining notes are on the crystal's structure and ground state.", "The gap in r²SCAN+rVV10 is typically 20 to 30% too narrow, by our tests."], "caution": "Some of these results are doubtful; see the notes after them.", "values": {"host_band_gap_eV": 3.23, "stable_charges": [1, 0, -1], "transition_levels": [{"charges": "+1/0", "above_valence_band_eV": 0.53, "below_conduction_band_eV": 2.71}, {"charges": "0/-1", "above_valence_band_eV": 2.46, "below_conduction_band_eV": 0.77}], "formation_energy_with_fermi_level_at_valence_band_top_eV": {"+2": -0.24, "+1": -0.49, "0": 0.03, "-1": 2.49, "-2": 6.01}, "formation_energy_with_fermi_level_in_mid_gap_eV": 0.03, "growth_for_these_energies": {"favours_the_defect": "most", "chemical_potentials_from_elements_at_0_K_eV": {"Cr": -1.79, "Ge": -1.84}, "in_equilibrium_with": ["solid K₂Se₂ from the Materials Project", "solid K₅Se₃ from the Materials Project", "solid KCrSe₂ (structure by analogy)"]}, "unpaired_electrons": {"+1": 1, "0": 2, "-1": 3}, "capture_of_a_carrier": {"charge_before": -1, "captures": "hole", "zero_phonon_line_eV": 2.46, "relaxation_energy_eV": 0.61, "mean_phonon_energy_meV": 23, "huang_rhys_factor": null, "classical_barrier_to_nonradiative_capture_eV": null, "emission_peak_if_radiative_eV": 1.85, "emission_width_at_300_K_eV": 0.43}}, "structure": {"cell": {"a": 13.19}, "sites": [["K", "8e", 0.1498, 0.1498, 0.1498], ["K", "24i", 0.089, 0.3507, 0.8677], ["Ge", "2a", 0, 0, 0], ["Ge", "6c", 0.25, 0.5, 0], ["Se", "8e", 0.3969, 0.3969, 0.3969], ["Se", "24i", 0.0984, 0.3472, 0.614]], "relaxed_in": "r²SCAN+rVV10", "starting_structure": "a calculated one from the Materials Project"}, "ground_state": {"method": "r²SCAN+rVV10", "program": "our DFT code", "energy_above_hull_meV_per_atom": 0, "magnetic_order": "none"}, "notes_on_the_results": {"notes": ["Charges from +2 to −2 were calculated, in a supercell of 72 atoms whose images lie 13.2 Å apart. There, at one mean-value k-point, away from Γ, VASP relaxed 25 defect structures with PBEsol, and then, with r²SCAN+rVV10, the best at each charge that the defect held. A relaxation stops, often at its first step in the second functional, once it is predicted to gain under 4 meV more in the first or 8 meV in the second, and that gain is counted. One that runs out of steps may have up to 50 meV left. The size correction (after Kumagai and Oba) uses a static permittivity of 6.6. Of two sites it is on the one that is lowest at a charge of +2, by 0.00 eV in PBEsol. Its other charges were started only there, and on another site its levels may differ.", "Aligned by the mean electrostatic potential, HSE06's valence-band top lies 0.35 eV below r²SCAN+rVV10's, and its conduction-band bottom 0.26 eV above r²SCAN+rVV10's, whose gap is 2.62 eV with the supercell's settings. Unless it is said below, a deep level stays put while those edges move, so its depth changes by that edge's shift.", "At a charge of +1, with one unpaired electron and 81% of the atoms' spin on one Cr, it has 4 Se at 2.26 Å, where Ge had 4 Se at 2.36 Å. At a charge of 0, with two unpaired electrons and 89% of the atoms' spin on one Cr, it has 4 Se at 2.32 Å, where Ge had 4 Se at 2.36 Å. At a charge of −1, with three unpaired electrons and 94% of the atoms' spin on one Cr, it has 4 Se at 2.41 to 2.45 Å, where Ge had 4 Se at 2.36 Å.", "Where a closed shell's last filled and first empty orbitals lay close in energy and were at least partly localised, our DFT code relaxed it in r²SCAN+rVV10 both without spin and as a triplet. For the charge of +2, where they lay 0.22 eV apart, the triplet puts a hole into the valence band, and so isn't counted as a state of the defect; its total energy is 0.08 eV higher than the closed shell's. With the true, wider gap the defect might hold such a triplet, so the spin at +2 is unsure in r²SCAN+rVV10. No state with opposed spins and no net moment was sought.", "At a charge of −1 the defect can capture a hole from the valence-band top, which frees 2.46 eV. The atoms then move, by 2.9 amu^½ Å in mass-weighted distance, and give 0.61 eV to phonons, so the emission peaks at 1.85 eV. Of that relaxation, 0.19 eV is the correction for the cell's size, mostly for the ions' polarisation beyond it. The motion and its forces are only those within the cell. By the forces that set off that motion, the phonons' mean energy is 23 meV. That makes the band 0.28 eV wide at half its height in the cold, and 0.43 eV at 300 K. The classical barrier to capture and the Huang–Rhys factor are too sensitive to the small forces that were left on the initial structure to be given. Any error in HSE06's gap passes into these energies. Stiff modes rule the phonons' mean energy, so a Huang–Rhys factor made from it would be a lower bound. This isn't the light of a transition within Cr's own d or f shells, which wasn't calculated. The hole is taken from its band's edge, though by this method it first traps itself in this crystal, by 0.50 eV, which would lower the zero-phonon line by as much. In our tests in GaN, this method's emission peaks were 0.15 to 0.9 eV too low.", "With the Fermi level less than 0.49 eV above the valence-band top, or less than 0.74 eV below the conduction-band bottom, its energy is below zero, so it would form until it had pushed the Fermi level back.", "By this method, the last hole at a charge of +1 is bound hardly more deeply, if at all, than one that traps itself in the perfect crystal, which gains 0.50 eV with its self-interaction avoided. So it may belong or pass to the host, and that charge may not be stable. Only the nearest neighbours are listed, so longer bonds may be left out. HSE06 often makes so wide a gap too narrow, by a few tenths of an eV or, in the widest, by over 2 eV, so levels may lie further from one edge or both than is given, and one just inside the true gap may be missed. The edges' error also passes into the formation energies of charged states, and of those with a shallow or localised carrier."]}, "run_times": {"this_property": ["Our DFT code, r²SCAN single point (72 atoms, 4 k-points): 59 s on 4 vCPUs (Intel Xeon).", "Our DFT code, r²SCAN single point (72 atoms, 3×3×3 k-mesh): 55 s on 16 vCPUs (Intel Xeon).", "Our DFT code, r²SCAN single point with band energies, 4 runs (72 atoms): from 40 s (4 k-points, bands at 7 k-points) to 63 s (4 k-points, bands at 6 k-points) on 16 vCPUs (Intel Xeon), summing to 3.5 min.", "Our DFT code, HSE06 single point with band energies (72 atoms, 4 k-points, bands at 1 k-point): 46 min on 32 vCPUs (Intel Xeon).", "Our DFT code, r²SCAN DFPT Γ-point phonons, permittivity and Born charges with their ground state (72 atoms, 2×2×2 k-mesh, 4×4×4 k-mesh for the field's response in a reduced basis): 2.3 h on 32 vCPUs (Intel Xeon).", "pydefect, finite-size charge corrections, 25 runs: 2 to 4 s each on 4 vCPUs, summing to 69 s.", "Our DFT code, r²SCAN+rVV10 relaxation of a supercell's atoms, to compare its spins (72 atoms, 1 k-point, 1 step): 80 s on 4 vCPUs (Intel Xeon).", "Our DFT code, r²SCAN+rVV10 relaxation of a supercell's atoms, to compare its spins (72 atoms, 1 k-point, spin-polarised, 3 steps): 2.4 min on 16 vCPUs (Intel Xeon).", "Its runs, timed or not, include those on the perfect crystal, and any on an element, but not those behind its hull of competing phases."]}}